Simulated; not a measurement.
{"formula": "Fr2RbBiF6", "space_group": "P2_1/c", "property": "relaxed structure and formation energy", "method": {"name": "r²SCAN", "program": "dft", "known_error": "On oxides and halides in our tests, it missed measured formation enthalpies by 0.07 eV per atom and volumes by 1% on average."}, "notes": ["The values with spin–orbit coupling rest on a further run, with no atom moved. All the others leave it out. In our tests on four compounds of Pb, formation energies lay 0.12 eV per atom below measured enthalpies on average without the coupling, and 0.03 below with it.", "The hull is built from a list of measured and predicted phases of these elements, in the same method. Most of those were relaxed by a learned potential and then loosely by DFT, which in a few left the potential's cell as it was.", "A label such as F1 counts that element's sites, in the structure's order.", "Nearly all the compounds of Fr from which the hull is built are copies of like elements' compounds, so a missing competing phase is likelier than usual.", "Francium has no stable isotope, so this crystal is radioactive.", "Without spin–orbit coupling, the gap in r²SCAN of a compound of Pb, Bi or Po can be far wider than the real one, as it is in PbTe and Bi₂Te₃.", "With spin–orbit coupling a gap in r²SCAN is usually too narrow, so it needn't be nearer the real one than the gap without."], "values": {"formation_energy_eV_per_atom": -2.812, "energy_above_hull_meV_per_atom": 0, "band_gap_eV": 5.31, "gap_is_direct": false, "least_direct_gap_eV": 5.43, "density_g_per_cm3": 5.95, "volume_Å3_per_atom": 23.84, "magnetic_order": "none", "formation_energy_with_spin_orbit_eV_per_atom": -2.753, "band_gap_with_spin_orbit_eV": 4.54, "least_direct_gap_with_spin_orbit_eV": 4.54, "dimensions_of_bonding": 3, "is_polar": false, "nearest_neighbours_Å": {"Bi–F": 2.27, "Rb–F": 2.72, "Fr–F": 3.1}, "neighbours": {"Fr": "9 F at 3.10 to 3.75 Å [3 more F at 3.93 to 4.02 Å]", "Rb": "6 F (2 at 2.72, 2 at 2.73 and 2 at 2.74 Å) [RbF₆ octahedron]", "Bi": "6 F at 2.27 Å [BiF₆ octahedron]", "F1": "1 Bi at 2.27 Å, 1 Rb at 2.73 Å and 3 Fr (1 at 3.10, 1 at 3.28 and 1 at 3.75 Å)", "F2": "1 Bi at 2.27 Å, 1 Rb at 2.72 Å and 3 Fr (1 at 3.15, 1 at 3.32 and 1 at 3.58 Å)", "F3": "1 Bi at 2.27 Å, 1 Rb at 2.74 Å and 3 Fr (1 at 3.12, 1 at 3.34 and 1 at 3.53 Å)"}, "lowest_mixture_of_other_formulas": [{"formula": "Fr3BiF6", "space_group": "P2_1/c", "share_of_atoms": 0.667, "formation_energy_eV_per_atom": -2.777, "structure_is_by_analogy": true}, {"formula": "Rb2BiF5", "space_group": "Pnma", "share_of_atoms": 0.267, "formation_energy_eV_per_atom": -2.826, "structure_is_from": "Alexandria"}, {"formula": "RbF", "space_group": "Fm-3m", "share_of_atoms": 0.067, "formation_energy_eV_per_atom": -2.87, "structure_is_from": "the Materials Project"}], "energy_above_that_mixture_meV_per_atom": -16}, "structure": {"cell": {"a": 7.002, "b": 6.937, "c": 12.016, "beta": 125.23}, "sites": [["Fr", "4e", 0.2558, 0.0194, 0.7506], ["Rb", "2a", 0, 0, 0], ["Bi", "2d", 0.5, 0, 0.5], ["F", "4e", 0.2093, 0.0147, 0.2743], ["F", "4e", 0.2869, 0.7061, 0.0338], ["F", "4e", 0.3361, 0.2489, 0.0374]], "relaxed_in": "r²SCAN", "before_relaxation": {"source": "a guess, made by putting other elements into another crystal's structure, with its cell estimated from like compounds, by learned potentials and a fit to DFT's volumes", "space_group": "P2_1/c", "cell": {"a": 6.961, "b": 7.08, "c": 12.078, "beta": 125.16}, "sites": [["Fr", "4e", 0.2596, 0.036, 0.7489], ["Rb", "2a", 0, 0, 0], ["Bi", "2d", 0.5, 0, 0.5], ["F", "4e", 0.1961, 0.0316, 0.2747], ["F", "4e", 0.2737, 0.6912, 0.0365], ["F", "4e", 0.3607, 0.2404, 0.0491]]}}, "notes_on_the_results": {"notes": ["DFT reaches this structure both by itself and after a learned potential has taken the relaxation's first steps. No distortion of lower symmetry was looked for, except any that an order of spins or orbitals brings, so the crystal may be unstable against one.", "The formation energy is relative to bcc Fr (a calculated form, as the solid has never been made), bcc Rb, rhombohedral Bi and F₂ molecules.", "Another structure of this formula, one built by analogy with a form of Cs₂RbBiF₆, in space group Fm-3m, lies 7 meV per atom above the crystal.", "The relaxed crystal is itself among the listed phases, one built by analogy with a form of Cs₂RbBiF₆.", "No moments survive from a start with parallel spins.", "The band gap is indirect, from the zone-boundary point k = (0.5, 0, 0) to a point near k = (0.23, 0.22, −0.21). The least direct gap lies at a point near k = (0.2, 0.26, −0.18). Here k is in the reciprocal axes of the conventional cell."]}, "run_times": {"relaxation_and_ground_state": ["The learned potential PET-MAD, first guess at the structure, which DFT may not use (20 atoms): 18 s on 4 vCPUs (AMD EPYC).", "r²SCAN single point, 3 runs (20 atoms): from 32 s (18 k-points) to 2.1 min (24 k-points, spin-polarised) on 4 vCPUs (Intel Xeon), summing to 4.5 min.", "r²SCAN single point (20 atoms, 90 k-points): 22 s on 16 vCPUs (Intel Xeon).", "r²SCAN relaxation, 3 runs (20 atoms): from 50 s (18 k-points, 4 steps) to 3.8 min (24 k-points, 19 steps) on 16 vCPUs (Intel Xeon), summing to 5.7 min.", "r²SCAN single point with band energies, 3 runs (20 atoms, 24 k-points): from 30 s (bands at 44 k-points) to 36 s (bands at 71 k-points) on 16 vCPUs (Intel Xeon), summing to 1.7 min.", "r²SCAN+SOC single point with band energies, 2 runs (20 atoms, 18 k-points): 5.7 min (bands at 15 k-points) and 26 min (with a search for the band edges over many further k-points) on 16 vCPUs (Intel Xeon).", "Together these used 11 vCPU-hours."]}}